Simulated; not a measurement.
{"formula": "CuMg2V2O8", "space_group": "P2_1/c", "property": "Raman spectrum", "method": {"name": "harmonic modes at Γ, from force constants by displacements in r²SCAN, and Raman tensors by perturbation theory in PBEsol, with Placzek's formula for a powder's areas at 532 nm and 300 K, off resonance", "program": "The DFT code, with our own scripts for the modes, their symmetries and their areas", "known_error": "In our tests on 11 magnets with a gap, ten of them with a U, half of 62 measured Raman lines were met within 1.2%, and nine in ten within 3.8%."}, "notes": ["Strongest means of largest area. Widths aren't calculated, and a narrow line may stand taller.", "At third order the DFT code takes a magnet only in a GGA without a U, whose gap is usually far too narrow, and the response may then be several times too large. So the lines' areas, the permittivity and any longitudinal frequency are unsettled, and nothing that rests on them counts as a value.", "Only a few kinds of bond are examined in naming a mode's motion, so it may also stretch others.", "Scattering by magnons is left out.", "The remaining notes are on the crystal's structure and ground state.", "r²SCAN can choose the wrong magnetic order, or give one to a crystal that really has none."], "caution": "Some of these results are doubtful; see the notes after them.", "values": {"lines_allowed_by_symmetry": 36, "strongest_line_cm-1": null, "strongest_line_percent_of_area": null, "strongest_line_efficiency_1e-9_per_cm_per_sr": null, "total_efficiency_1e-9_per_cm_per_sr": null, "lines": [{"frequency_cm-1": 133, "symmetry": "Ag", "area_percent_of_strongest": null, "kinetic_energy_and_motion": "O 38%, V 37%, Mg 25%"}, {"frequency_cm-1": 142, "symmetry": "Ag", "area_percent_of_strongest": null, "kinetic_energy_and_motion": "V 45%, O 44%; shifts VO₄ groups"}, {"frequency_cm-1": 151, "symmetry": "Bg", "area_percent_of_strongest": null, "kinetic_energy_and_motion": "V 47%, O 46%; shifts VO₄ groups"}, {"frequency_cm-1": 172, "symmetry": "Ag", "area_percent_of_strongest": null, "kinetic_energy_and_motion": "O 56%, Mg 38%"}, {"frequency_cm-1": 190, "symmetry": "Bg", "area_percent_of_strongest": null, "kinetic_energy_and_motion": "O 58%, V 23%, Mg 19%"}, {"frequency_cm-1": 205, "symmetry": "Ag", "area_percent_of_strongest": null, "kinetic_energy_and_motion": "V 49%, O 47%; shifts VO₄ groups"}, {"frequency_cm-1": 209, "symmetry": "Bg", "area_percent_of_strongest": null, "kinetic_energy_and_motion": "O 56%, Mg 25%, V 20%"}, {"frequency_cm-1": 221, "symmetry": "Bg", "area_percent_of_strongest": null, "kinetic_energy_and_motion": "V 52%, O 38%; shifts VO₄ groups"}, {"frequency_cm-1": 224, "symmetry": "Ag", "area_percent_of_strongest": null, "kinetic_energy_and_motion": "Mg 64%, O 30%"}, {"frequency_cm-1": 249, "symmetry": "Bg", "area_percent_of_strongest": null, "kinetic_energy_and_motion": "O 80%"}, {"frequency_cm-1": 251, "symmetry": "Ag", "area_percent_of_strongest": null, "kinetic_energy_and_motion": "O 92%; turns VO₄ groups"}, {"frequency_cm-1": 265, "symmetry": "Bg", "area_percent_of_strongest": null, "kinetic_energy_and_motion": "O 85%; turns VO₄ groups"}, {"frequency_cm-1": 277, "symmetry": "Ag", "area_percent_of_strongest": null, "kinetic_energy_and_motion": "O 68%, V 18%"}, {"frequency_cm-1": 292, "symmetry": "Bg", "area_percent_of_strongest": null, "kinetic_energy_and_motion": "Mg 47%, O 45%; stretches Mg–O"}, {"frequency_cm-1": 313, "symmetry": "Ag", "area_percent_of_strongest": null, "kinetic_energy_and_motion": "O 73%, Mg 22%; stretches Mg–O"}, {"frequency_cm-1": 319, "symmetry": "Bg", "area_percent_of_strongest": null, "kinetic_energy_and_motion": "Mg 51%, O 35%"}, {"frequency_cm-1": 351, "symmetry": "Ag", "area_percent_of_strongest": null, "kinetic_energy_and_motion": "O 87%; bends VO₄ groups"}, {"frequency_cm-1": 361, "symmetry": "Ag", "area_percent_of_strongest": null, "kinetic_energy_and_motion": "O 71%, Mg 22%; bends VO₄ groups"}, {"frequency_cm-1": 370, "symmetry": "Bg", "area_percent_of_strongest": null, "kinetic_energy_and_motion": "O 81%; stretches Mg–O"}, {"frequency_cm-1": 380, "symmetry": "Ag", "area_percent_of_strongest": null, "kinetic_energy_and_motion": "O 52%, Mg 40%; stretches Mg–O"}, {"frequency_cm-1": 401, "symmetry": "Bg", "area_percent_of_strongest": null, "kinetic_energy_and_motion": "Mg 60%, O 38%; stretches Mg–O"}, {"frequency_cm-1": 413, "symmetry": "Bg", "area_percent_of_strongest": null, "kinetic_energy_and_motion": "O 72%, Mg 24%; bends VO₄ groups"}, {"frequency_cm-1": 413, "symmetry": "Ag", "area_percent_of_strongest": null, "kinetic_energy_and_motion": "O 86%; bends VO₄ groups"}, {"frequency_cm-1": 447, "symmetry": "Bg", "area_percent_of_strongest": null, "kinetic_energy_and_motion": "O 85%; bends VO₄ groups"}, {"frequency_cm-1": 450, "symmetry": "Ag", "area_percent_of_strongest": null, "kinetic_energy_and_motion": "O 70%, Mg 28%; stretches Mg–O"}, {"frequency_cm-1": 476, "symmetry": "Bg", "area_percent_of_strongest": null, "kinetic_energy_and_motion": "O 91%; bends VO₄ groups"}, {"frequency_cm-1": 478, "symmetry": "Bg", "area_percent_of_strongest": null, "kinetic_energy_and_motion": "O 88%; bends VO₄ groups"}, {"frequency_cm-1": 487, "symmetry": "Ag", "area_percent_of_strongest": null, "kinetic_energy_and_motion": "O 91%; bends VO₄ groups"}, {"frequency_cm-1": 651, "symmetry": "Ag", "area_percent_of_strongest": null, "kinetic_energy_and_motion": "O 65%, V 34%; stretches V–O antisymmetrically"}, {"frequency_cm-1": 715, "symmetry": "Bg", "area_percent_of_strongest": null, "kinetic_energy_and_motion": "O 79%, V 18%; stretches V–O"}, {"frequency_cm-1": 794, "symmetry": "Ag", "area_percent_of_strongest": null, "kinetic_energy_and_motion": "O 74%, V 26%; stretches V–O antisymmetrically"}, {"frequency_cm-1": 813, "symmetry": "Bg", "area_percent_of_strongest": null, "kinetic_energy_and_motion": "O 68%, V 32%; stretches V–O antisymmetrically"}, {"frequency_cm-1": 848, "symmetry": "Ag", "area_percent_of_strongest": null, "kinetic_energy_and_motion": "O 69%, V 30%; stretches V–O antisymmetrically"}, {"frequency_cm-1": 867, "symmetry": "Bg", "area_percent_of_strongest": null, "kinetic_energy_and_motion": "O 80%, V 19%; stretches V–O"}, {"frequency_cm-1": 901, "symmetry": "Ag", "area_percent_of_strongest": null, "kinetic_energy_and_motion": "O 86%; stretches V–O"}, {"frequency_cm-1": 913, "symmetry": "Bg", "area_percent_of_strongest": null, "kinetic_energy_and_motion": "O 76%, V 24%; stretches V–O"}], "optical_modes_by_where_symmetry_allows_them": {"Raman": "18Ag + 18Bg", "infrared": "20Au + 19Bu"}, "mean_electronic_permittivity_in_PBEsol": null}, "structure": {"cell": {"a": 6.388, "b": 8.12, "c": 6.162, "beta": 115.99}, "sites": [["Cu", "2a", 0, 0, 0], ["Mg", "4e", 0.2709, 0.2492, 0.3836], ["V", "4e", 0.2425, 0.6248, 0.1375], ["O", "4e", 0.0059, 0.2385, 0.0019], ["O", "4e", 0.225, 0.5025, 0.3571], ["O", "4e", 0.2461, 0.5029, 0.923], ["O", "4e", 0.4999, 0.2295, 0.2402]], "relaxed_in": "r²SCAN", "starting_structure": "a calculated one from the Materials Project"}, "ground_state": {"method": "r²SCAN", "program": "dft", "energy_above_hull_meV_per_atom": 8, "magnetic_order": "ferromagnetic", "kind_of_order_is_decided_in_this_method": false}, "notes_on_the_results": {"notes": ["By the unsettled areas, the line of largest area, at 901 cm⁻¹ and of symmetry Ag, has an efficiency of 2094 × 10⁻⁹ per cm and steradian, and 24% of the area of all the lines. Together, they have 8621 × 10⁻⁹ per cm and steradian.", "In the vibration at 901 cm⁻¹, with the largest move of an atom taken as 0.1 Å, the first-order changes of length include +0.01 to +0.12 Å for V–O (1.66 to 1.81 Å long, and changing most at 1.66), −0.02 to −0.01 Å for Cu–O (1.94 to 1.99 Å long) and −0.07 to −0.01 Å for Mg–O (2.02 to 2.22 Å long, and changing most at 2.08).", "For the three strongest lines by the unsettled areas, the sites with at least 15% of the kinetic energy are: O3 (63%) in the Ag line at 901 cm⁻¹; V (45%) and O3 (16%) in the Ag line at 142 cm⁻¹; O2 (40%) and O3 (24%) in the Ag line at 413 cm⁻¹. An element's sites are numbered in the structure's order.", "With a least direct gap of only 0.80 eV in PBEsol, the Raman strengths are rough, and in our test a gap of 1.2 eV gave ZnO the wrong strongest line. They grow fast as a gap narrows, so any error in the gap shows in them, and a laser of 2.33 eV that is near the real gap, or above it, gives other strengths, by resonance.", "A separate calculation of its harmonic spectrum, by frozen waves, found no imaginary mode at its own wavevectors.", "The remaining notes are on the crystal's structure and ground state.", "The magnetic order is undecided, since the lowest states are too close to rank with confidence.", "Without a U, the gap in r²SCAN of a compound with moments on an open d shell can be several times too narrow."]}, "run_times": {"this_property": ["r²SCAN finite-difference Γ-point phonons with their ground state (26 atoms, 90 k-points, spin-polarised): 10 min on 16 vCPUs (AMD EPYC 9R45).", "PBEsol single point (26 atoms, 45 k-points, spin-polarised): 22 s on 4 vCPUs (AMD EPYC).", "PBEsol single point (26 atoms, 144 k-points, spin-polarised): 17 s on 16 vCPUs (AMD EPYC).", "PBEsol DFPT Raman tensors and χ⁽²⁾ with their ground state (26 atoms, 48 k-points, 144-point k-mesh for the field's response in a reduced basis, spin-polarised): 52 min on 16 vCPUs (AMD EPYC).", "PBEsol single point with band energies, 2 runs (26 atoms, 144 k-points, spin-polarised): 23 s (bands at 36 k-points) and 38 s (bands at 150 k-points) on 16 vCPUs (AMD EPYC).", "Together these used 17 vCPU-hours."]}}